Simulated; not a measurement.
{"formula": "Ag3Sn", "space_group": "P-6m2", "property": "optical response and colour of a metal", "method": {"name": "r²SCAN", "program": "dft", "known_error": "In our tests on 21 metals, its reflectance near 633 nm missed the measured one by 4 percentage points in the median, but by 19 to 28 in copper, TiN and AuAl₂, and in an earlier test by 38 in VN."}, "notes": ["The spectrum is that of independent particles, without local fields or spin–orbit coupling. The free electrons' damping isn't calculated, but taken as 0.1 eV. The transitions between bands are smeared by 0.1 eV, and their lifetimes, which would smooth peaks and dips, are left out.", "A reflectance is a flat surface's at normal incidence, and the colour is that of its mirror reflection in daylight. They and ε are means over polarisations. The film is free-standing and has that mean ε, and the sunlight is AM1.5G. The sphere is far smaller than the wavelength, and a value for a range is a mean over photon energy.", "r²SCAN puts the filled d bands of Ag too high, so any transitions from them begin too low, in a true metal by some tenths of an eV.", "The lowest plasmon is taken as the first energy at which ε₁ rises through zero with an ε₂ under 2, or under 5 if that zero is sharp. The strongest peak of energy loss can lie far higher. Over 8 eV ε₁ often grazes zero, so the plasmon can be many eV wide, and another zero could have counted. Its energy hasn't been tested against measurement.", "The remaining notes are on the crystal's structure and ground state.", "r²SCAN puts grey tin, the reference for Sn, about 0.1 eV per atom too far below white tin, the metal (against the real difference in Mehl et al., arXiv:2010.07168). So a metal's formation energy can be about 0.1 eV too high for each Sn atom, as our fit to measured intermetallics also finds, with a wide scatter. That changes its energy above the hull only where elemental Sn is a competing phase."], "caution": "The crystal's structure or ground state is in some doubt; see the notes after the results.", "values": {"unscreened_plasma_energy_of_free_electrons_eV": 8.68, "least_unscreened_plasma_energy_over_polarisations_eV": 7.74, "polarisation_of_plasmon_and_onset": "across c", "lowest_plasmon_eV": 9.43, "interband_onset_eV": null, "reflectance_percent": {"450 nm": 77, "550 nm": 81, "633 nm": 83, "650 nm": 84}, "permittivity_at_633_nm": {"ε1": -21, "ε2": 9.2}, "interband_ε2": {"0.5 eV": 55, "0.75 eV": 18, "1 eV": 16, "1.25 eV": 27, "1.5 eV": 13, "2 eV": 8.0, "3 eV": 4.3, "5 eV": 3.7}, "plasmonic_quality_−ε1/ε2_at_633_nm": 2.3, "colour_CIELAB": {"L*": 92, "a*": 2, "b*": 3, "C*": 3}, "sunlight_absorbed_by_an_opaque_piece_percent": 15, "daylight_through_a_10_nm_film_percent": 31, "width_of_hyperbolic_range_eV": 0.0, "absorption_of_a_small_sphere_in_water_um2_per_um3": {"400 to 700 nm": 13, "700 to 1350 nm": 1.9}, "mean_interband_ε2_from_800_to_2500_nm": 22}, "structure": {"cell": {"a": 3.083, "c": 9.501}, "sites": [["Ag", "1a", 0, 0, 0], ["Ag", "2h", "1/3", "2/3", 0.2367], ["Sn", "1b", 0, 0, 0.5]], "relaxed_in": "r²SCAN", "starting_structure": "a calculated one from the Alexandria database"}, "ground_state": {"method": "r²SCAN", "program": "dft", "energy_above_hull_meV_per_atom": 129, "magnetic_order": "none"}, "notes_on_the_results": {"notes": ["The free electrons' plasma energy is 8.68 eV (9.1 across c and 7.7 along c). The plasmon is given for light polarised across c, where the crystal conducts best. With the transitions between bands, the lowest plasmon lies at 9.43 eV, where that polarisation's ε₁ rises through zero and ε₂, with the free electrons' part, is 1.4.", "Up to 8 eV, the mean ε₂ of the transitions between bands has local peaks of 28 at 1.2 eV and 6.3 at 5.4 eV. For light polarised across c, the ε₂ of the transitions between bands is already over 1 at 0.3 eV, the lowest energy that is looked at, so no onset is given. A clear window, in which it stays under 1 just above the plasmon, is looked for only where the plasmon lies under 5 eV.", "At 633 nm, by axis, ε is −26 + 6.2i across c and −11 + 15i along c. Depending on the polarisation, it reflects 92% across c and 67% along c, a contrast of 25 points.", "Between 0.5 and 5 eV, a small sphere of it in water absorbs with its most prominent peak at 4.42 eV, where its cross-section for each volume is 148 μm² per μm³ and ε is −3.2 + 2.6i for the polarisation that absorbs most. The sphere's plasmon needs ε₁ near −3.5 and a small ε₂.", "From 4.62 eV to 5.39 eV, ε₁ is negative for one polarisation and positive for another. But to count as hyperbolic it has to be larger in size than ε₂ in both, and no such range is 0.05 eV wide. Within that stretch it comes nearest at 5.08 eV, where ε is −1.8 + 3.2i across c and 2.9 + 5.1i along c.", "The remaining notes are on the crystal's structure and ground state.", "Another structure of this formula, one built by analogy in space group Cmcm, lies 110 meV per atom below the crystal.", "Another structure of this formula, a measured one (COD 9011118) in space group Pmmn, lies 108 meV per atom below the crystal."]}, "run_times": {"this_property": ["r²SCAN single point with independent-particle optics (4 atoms, 980 k-points, 60 bands, k·p interpolation between the k-points): 25 s on 4 vCPUs (AMD EPYC)."]}}